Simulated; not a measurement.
{"formula": "Pd4BiAs", "space_group": "P2_1/m", "property": "electric field gradients and quadrupole couplings", "method": {"name": "r²SCAN", "program": "dft", "known_error": "In our tests on 74 crystals, 83 quadrupole couplings of various elements lay typically 10% from the measured ones, and within 25% four times in five, though small ones can be far off."}, "notes": ["The gradients are for atoms at rest. Vzz is the tensor's principal value of largest size. A coupling is the size of eQVzz/h, for the isotope's tabulated quadrupole moment Q (Stone, IAEA, INDC(NDS)-0833, 2021, and for Bi arXiv:2503.19488). A site's number counts its element's sites in the structure's order. The gradients are calculated with harder PAW data than usual, which can change the gradients at elements other than Bi by about a tenth.", "Spin–orbit coupling is left out, which can move the gradients at and beside Bi. In our tests it moved some heavy elements' by next to nothing, and Bi's in Bi₂Se₃ by over half."], "caution": "Some of these results are doubtful; see the notes after them.", "structure": {"cell": {"a": 4.65, "b": 5.85, "c": 7.742, "beta": 97.96}, "sites": [["Pd", "2e", 0.1581, 0.25, 0.0664], ["Pd", "2e", 0.7893, 0.25, 0.6546], ["Pd", "4f", 0.3091, 0.511, 0.7674], ["Bi", "2e", 0.2375, 0.25, 0.4325], ["As", "2e", 0.6491, 0.25, 0.9508]], "relaxed_in": "r²SCAN", "starting_structure": "a calculated one from the Alexandria database"}, "values": {"sites": {"Pd1": {"Vzz_1e21_V_per_m2": null}, "Pd2": {"Vzz_1e21_V_per_m2": null}, "Pd3": {"Vzz_1e21_V_per_m2": null}, "Bi": {"Vzz_1e21_V_per_m2": -15.2, "asymmetry": 0.42, "Vzz_axis": "towards a neighbouring Pd", "isotope": "209Bi", "quadrupole_coupling_size_MHz": 155, "highest_NQR_line_MHz": 25.4}, "As": {"Vzz_1e21_V_per_m2": 9.12, "asymmetry": 0.88, "isotope": "75As", "quadrupole_coupling_size_MHz": 68.6, "highest_NQR_line_MHz": 38.4}}}, "ground_state": {"method": "r²SCAN", "program": "dft", "energy_above_hull_meV_per_atom": 83, "magnetic_order": "none"}, "notes_on_the_results": {"notes": ["In 10²¹ V/m², Vzz comes out as +3.02 (asymmetry 0.30) at Pd1, +6.27 (asymmetry 0.42) at Pd2 and +5.34 (asymmetry 0.77) at Pd3. That isn't given as a value, since it's what is left of large parts that cancel, on which our codes have disagreed.", "By Löwdin's projections, Bi's p orbital along the axis of Vzz holds 1.10 electrons, and the two across it 1.05 each on average. These counts move charge from anions to cations, so they compare only between sites with like neighbours, and to about 0.03 electron. In our tests an imbalance of under 0.2 electron followed the gradient poorly.", "At As, a coarser mesh of k-points may change the gradient by up to a quarter, or by 0.04 × 10²¹ V/m² where it is small.", "Where the asymmetry is near 1, Vzz's sign and axis say little."]}, "run_times": {"this_property": ["r²SCAN single point with electric field gradients, 2 runs (12 atoms, 800 eV cutoff): 86 s (440 k-points) and 1.7 min (924 k-points) on 16 vCPUs (Intel Xeon).", "r²SCAN single point (12 atoms, 440 k-points): 24 s on 16 vCPUs (Intel Xeon).", "Together these used 57 vCPU-minutes."]}}